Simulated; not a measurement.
{"formula": "Gd3UO4Br4", "space_group": "Amm2", "property": "Mössbauer parameters", "of": {"nucleus": "155Gd"}, "method": {"name": "r²SCAN+rVV10", "program": "dft", "known_error": "In our tests its isomer shifts missed 17 measured ones by 0.02 mm/s on average, of a range of 0.7."}, "notes": ["The parameters are for atoms at rest. Velocities are for the γ ray of 86.5 keV. The coupling is eQVzz, for the ground level's tabulated quadrupole moment Q of +1270 mb (Stone, IAEA, INDC(NDS)-0833, 2021). A site's number counts its element's sites in the structure's order.", "The isomer shift is against a source in SmPd₃, from the density at the nucleus by a straight line that is fitted to the measured shifts of 17 sites. Thirteen of those sites are in closely related silicides, and none is in an oxide. In our tests on three metals, Vzz was 0.4 to 1.6 times the measured one.", "Spin–orbit coupling is left out, which can move the gradients at and beside Gd and U. In our tests it moved some heavy elements' by next to nothing, and Bi's in Bi₂Se₃ by over half.", "The gradients are those of the magnetic state, whose order, uneven filling of the orbitals or slight distortion can give a site a gradient or an asymmetry that the structure's symmetry forbids.", "The remaining notes are on the crystal's structure and ground state.", "A partly filled 5f shell has several states in r²SCAN, and a calculation can end in one that is up to 0.1 eV per atom above the lowest, with another gap and another ranking of the magnetic orders.", "The ground state's moments on uranium are the spins alone, without the orbital moments that spin–orbit coupling brings. The real moments on uranium, and their order, may be quite different, or they may vanish.", "r²SCAN puts the filled 5f levels of uranium too high and the empty ones too low, so the real gap may be much wider than r²SCAN's, as it was by 1.5 to 2 eV in our tests of three dioxides.", "r²SCAN+rVV10 can choose the wrong magnetic order, or give one to a crystal that really has none."], "structure": {"cell": {"a": 3.917, "b": 7.865, "c": 15.756}, "sites": [["Gd", "2a", 0, 0, 0], ["Gd", "4e", 0.5, 0.2514, 0.1439], ["U", "2a", 0, 0, 0.4881], ["O", "2b", 0.5, 0, 0.0729], ["O", "2b", 0.5, 0, 0.57], ["O", "4d", 0, 0.2509, 0.5713], ["Br", "2a", 0, 0, 0.2463], ["Br", "2a", 0, 0, 0.7421], ["Br", "4e", 0.5, 0.2398, 0.8969]], "relaxed_in": "r²SCAN+rVV10", "starting_structure": "a calculated one, made by putting other elements into a structure from the Materials Project or the Crystallography Open Database and relaxing it with the learned potential PET-OMat"}, "values": {"sites": {"Gd1": {"isomer_shift_mm_per_s": 0.54, "quadrupole_coupling_mm_per_s": 6.97, "Vzz_1e21_V_per_m2": 15.8, "asymmetry": 0.14, "Vzz_axis": "along c"}, "Gd2": {"isomer_shift_mm_per_s": 0.55, "quadrupole_coupling_mm_per_s": 7.11, "Vzz_1e21_V_per_m2": 16.2, "asymmetry": 0.02, "Vzz_axis": "along c"}}, "mean_isomer_shift_mm_per_s": 0.55}, "ground_state": {"method": "r²SCAN+rVV10", "program": "dft", "energy_above_hull_meV_per_atom": 10, "magnetic_order": "antiferromagnetic"}, "notes_on_the_results": {"notes": ["No hyperfine field is given, since in our tests at Eu and Gd its contact part was 3 to 8 times the whole measured field.", "The remaining notes are on the crystal's structure and ground state.", "In rougher runs, whose k-points may differ, another magnetic order lies only 3.2 meV per Gd or U atom above the one that is given, and has a gap in r²SCAN+rVV10 that is about 0.5 eV narrower."]}, "run_times": {"this_property": ["r²SCAN+rVV10 single point with electric field gradients (24 atoms, 96 k-points, spin-polarised): 15 min on 16 vCPUs (Intel Xeon)."]}}